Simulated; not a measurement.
{"material": "amorphous La₀.₇Be₀.₃O₁.₃₅ on 4H-SiC", "family": "amorphous insulators on GaN and silicon carbide", "design": {"channel": "4H-SiC", "host": "La", "guest": "Be", "share": 0.3, "nitrogen": 0}, "what": "one cell of amorphous La₀.₇Be₀.₃O₁.₃₅", "formula": "Be13La30O58", "method": "Quenched from the melt with the learned potential PET-MAD, which also gave the vibrations, and relaxed with its cell in r²SCAN (our DFT code). The gap with vibrations is from one snapshot, so its difference from the gap at rest is noisy. A gap is at Γ. It passes over one filled level for every 20 anions, and up to as many empty ones that are spread over fewer than ten atoms. The optical permittivity is from r²SCAN in VASP.", "check_against_measurements": {"summary": "Barriers for holes were compared with 18 photoemission values from three groups, mostly of simple oxides on GaN. A change of insulator within one group's values was 0.63 eV off, against 1.03 eV for predicting no change, but among the metal oxides alone it was hardly better than predicting no change. Barriers for electrons failed the same check (1.6 eV off, no better than no change), and oxynitrides, the interface's own dipole and the other properties are unchecked.", "properties": {"barrier for holes": {"bar": "missed, with an error in a change of 0.63 eV, where 0.5 was allowed and predicting no change gives 1.03", "least_change_taken_as_resolved": "0.65 eV"}}, "failed": {"barrier for electrons": "an error in a change of 1.63 eV, against a bar of 0.50 and 1.60 for predicting no change"}}, "known_limit": "Against 12 measured cases on GaN and SiC, ten of this method's conduction edges were within about 0.8 eV, as often high as low. MgO's was about 3 eV too low, and that of an oxide of Al and Ti 1.5 eV too high. So a change in the barrier for electrons between insulators was no better than predicting none.", "caveats": ["By our own rule, a cell is partly crystallised if its cations' strongest Bragg peak is over half a perfect crystal's. Glassy ones have 0.15 to 0.4 of it, and some lie between.", "The hybrid's gaps of these glasses can miss those of real films by about 2 eV either way. Silica's is 9.9 eV against a measured 8.9 (Afanas'ev and Stesmans, 2000), and MgO's barriers on GaN are 2.3 eV for holes and 0.1 for electrons, against a measured 1.2 and 2.8 (Supardan and colleagues, 2019)."], "quench_ps": 15.0, "partly_crystallised": false, "density_g_cm3": 5.793, "optical_permittivity_zz": 4.066, "gap_ev": {"r2scan": 3.995, "hse06": 5.0, "dielectric_dependent_pbe0": 5.705, "dielectric_dependent_pbe0_with_vibrations": 5.643}, "cations": {"Be": {"anions_around": 3.538, "median_bond_angstrom": 1.622}, "La": {"anions_around": 7.033, "median_bond_angstrom": 2.504}}, "largest_force_left_ev_angstrom": 0.054, "structure_from_learned_potential": {"lattice_angstrom": [[11.424, 0.0, 0.0], [0.0, 11.424, 0.0], [0.0, 0.0, 11.424]], "sites_fractional": [["O", 0.303, 0.3853, 0.9508], ["Be", 0.6821, 0.093, 0.3639], ["La", 0.2878, 0.0364, 0.5277], ["Be", 0.8424, 0.3245, 0.6064], ["O", 0.3589, 0.0509, 0.3233], ["O", 0.5513, 0.7767, 0.6975], ["La", 0.1594, 0.6971, 0.3686], ["Be", 0.5146, 0.1876, 0.527], ["Be", 0.9191, 0.0846, 0.7182], ["La", 0.4498, 0.8794, 0.8416], ["O", 0.7605, 0.1834, 0.9861], ["O", 0.5365, 0.087, 0.8597], ["La", 0.0883, 0.272, 0.72], ["La", 0.2613, 0.4028, 0.4958], ["O", 0.6469, 0.5162, 0.1056], ["O", 0.8335, 0.9851, 0.6691], ["O", 0.1654, 0.0659, 0.9907], ["O", 0.4454, 0.9011, 0.5096], ["La", 0.5798, 0.5624, 0.3055], ["O", 0.9435, 0.0469, 0.8529], ["La", 0.3398, 0.1769, 0.9591], ["Be", 0.7039, 0.2968, 0.4103], ["O", 0.2025, 0.6149, 0.609], ["O", 0.4573, 0.6681, 0.9381], ["O", 0.9637, 0.8149, 0.358], ["La", 0.4433, 0.2342, 0.2741], ["O", 0.0588, 0.3088, 0.9438], ["La", 0.759, 0.3524, 0.1087], ["O", 0.9845, 0.617, 0.2407], ["La", 0.6476, 0.5841, 0.6928], ["O", 0.9906, 0.6147, 0.464], ["O", 0.3772, 0.516, 0.1551], ["La", 0.9865, 0.9121, 0.537], ["O", 0.9457, 0.3162, 0.2141], ["La", 0.403, 0.7075, 0.5663], ["O", 0.6862, 0.4292, 0.8749], ["O", 0.1181, 0.0461, 0.4091], ["La", 0.1912, 0.0194, 0.2062], ["O", 0.4177, 0.9546, 0.0404], ["La", 0.2458, 0.5602, 0.8143], ["O", 0.388, 0.2238, 0.4988], ["La", 0.9108, 0.4573, 0.3681], ["La", 0.9795, 0.6671, 0.0465], ["O", 0.3721, 0.652, 0.3586], ["La", 0.4905, 0.4459, 0.9769], ["O", 0.6997, 0.3813, 0.3081], ["Be", 0.919, 0.6838, 0.353], ["O", 0.2041, 0.4931, 0.3139], ["O", 0.4221, 0.4236, 0.3586], ["Be", 0.9985, 0.4213, 0.908], ["O", 0.5961, 0.6251, 0.5015], ["O", 0.0704, 0.3272, 0.5154], ["La", 0.3378, 0.7097, 0.0981], ["O", 0.8108, 0.4508, 0.6407], ["O", 0.1974, 0.8348, 0.5325], ["O", 0.6525, 0.8833, 0.9124], ["O", 0.5523, 0.1225, 0.6371], ["O", 0.06, 0.0709, 0.6622], ["O", 0.4438, 0.507, 0.7262], ["Be", 0.4622, 0.1357, 0.7472], ["O", 0.8187, 0.2931, 0.4776], ["O", 0.2431, 0.8298, 0.2304], ["O", 0.7987, 0.6388, 0.852], ["O", 0.2745, 0.78, 0.7543], ["O", 0.6257, 0.0395, 0.2537], ["La", 0.9688, 0.1725, 0.3752], ["La", 0.9535, 0.6044, 0.6579], ["La", 0.6509, 0.7061, 0.0213], ["La", 0.1413, 0.9441, 0.8278], ["O", 0.6104, 0.1968, 0.4244], ["Be", 0.7939, 0.5097, 0.8948], ["La", 0.9711, 0.1446, 0.0252], ["O", 0.8935, 0.4705, 0.9791], ["Be", 0.3989, 0.3778, 0.7309], ["O", 0.7845, 0.7342, 0.5927], ["Be", 0.176, 0.7564, 0.6476], ["O", 0.2667, 0.3668, 0.6983], ["O", 0.2669, 0.2262, 0.161], ["Be", 0.3428, 0.5202, 0.2927], ["La", 0.4773, 0.8863, 0.3085], ["O", 0.4689, 0.2796, 0.7871], ["La", 0.6083, 0.0463, 0.042], ["O", 0.5221, 0.2518, 0.0741], ["O", 0.0409, 0.7909, 0.6944], ["O", 0.6672, 0.8334, 0.4067], ["O", 0.7862, 0.6415, 0.3602], ["O", 0.8196, 0.8047, 0.0773], ["O", 0.9684, 0.0471, 0.2037], ["La", 0.8139, 0.8982, 0.2584], ["O", 0.8758, 0.2274, 0.6998], ["O", 0.0264, 0.826, 0.9389], ["O", 0.1746, 0.5999, 0.0159], ["La", 0.8469, 0.8619, 0.8442], ["La", 0.1813, 0.4094, 0.1182], ["Be", 0.7168, 0.7078, 0.4668], ["O", 0.5384, 0.7381, 0.1825], ["O", 0.802, 0.0507, 0.4069], ["La", 0.6816, 0.2321, 0.7994], ["O", 0.3341, 0.0669, 0.7578], ["O", 0.0476, 0.4795, 0.7968], ["La", 0.6522, 0.9228, 0.5858]]}, "structure_after_r2scan": {"lattice_angstrom": [[11.225, -0.3, 0.221], [-0.3, 11.298, -0.045], [0.221, -0.045, 11.792]], "sites_fractional": [["O", 0.295, 0.3744, 0.9536], ["Be", 0.6659, 0.0929, 0.3548], ["La", 0.2746, 0.0422, 0.5265], ["Be", 0.8818, 0.3261, 0.5922], ["O", 0.3484, 0.0514, 0.3197], ["O", 0.5567, 0.7863, 0.6879], ["La", 0.1644, 0.6955, 0.3657], ["Be", 0.5093, 0.1946, 0.524], ["Be", 0.9344, 0.0809, 0.7012], ["La", 0.4601, 0.8756, 0.8402], ["O", 0.7655, 0.1932, 0.9842], ["O", 0.563, 0.081, 0.8443], ["La", 0.0857, 0.271, 0.7563], ["La", 0.2513, 0.4082, 0.51], ["O", 0.6399, 0.5113, 0.1137], ["O", 0.8444, 0.9801, 0.656], ["O", 0.1598, 0.0674, 0.9819], ["O", 0.4412, 0.9193, 0.5069], ["La", 0.5838, 0.5682, 0.3067], ["O", 0.9512, 0.0559, 0.835], ["La", 0.3451, 0.163, 0.9634], ["Be", 0.7048, 0.3, 0.4083], ["O", 0.211, 0.6052, 0.6053], ["O", 0.4545, 0.6681, 0.9385], ["O", 0.962, 0.8278, 0.3435], ["La", 0.4344, 0.2411, 0.2757], ["O", 0.0297, 0.3153, 0.9608], ["La", 0.7685, 0.3609, 0.1069], ["O", 0.9917, 0.6197, 0.2461], ["La", 0.651, 0.5803, 0.6907], ["O", 0.9853, 0.6397, 0.4658], ["O", 0.369, 0.5057, 0.1626], ["La", 0.9826, 0.8801, 0.5331], ["O", 0.955, 0.3206, 0.221], ["La", 0.4162, 0.7207, 0.5584], ["O", 0.693, 0.4316, 0.8865], ["O", 0.107, 0.052, 0.4052], ["La", 0.1778, 0.0178, 0.2107], ["O", 0.4155, 0.963, 0.029], ["La", 0.2607, 0.5658, 0.8201], ["O", 0.3808, 0.2278, 0.4994], ["La", 0.9176, 0.4612, 0.3662], ["La", 0.9982, 0.6917, 0.0596], ["O", 0.3761, 0.6612, 0.3482], ["La", 0.4906, 0.4347, 0.9801], ["O", 0.7061, 0.3858, 0.3082], ["Be", 0.9211, 0.6927, 0.3507], ["O", 0.1931, 0.4857, 0.3275], ["O", 0.4137, 0.43, 0.3667], ["Be", 0.9968, 0.4371, 0.9225], ["O", 0.596, 0.6056, 0.5087], ["O", 0.0269, 0.3766, 0.5567], ["La", 0.3479, 0.7021, 0.1046], ["O", 0.8032, 0.4321, 0.6526], ["O", 0.2, 0.827, 0.5289], ["O", 0.6628, 0.8774, 0.9181], ["O", 0.5522, 0.1388, 0.6316], ["O", 0.0811, 0.0667, 0.6538], ["O", 0.4519, 0.4984, 0.7486], ["Be", 0.4733, 0.1344, 0.7508], ["O", 0.8208, 0.2929, 0.4712], ["O", 0.2338, 0.8265, 0.2174], ["O", 0.802, 0.6409, 0.8339], ["O", 0.2813, 0.7759, 0.7447], ["O", 0.6189, 0.0366, 0.2462], ["La", 0.9486, 0.1575, 0.3643], ["La", 0.9685, 0.5758, 0.6534], ["La", 0.6597, 0.6975, 0.0172], ["La", 0.1481, 0.9461, 0.8131], ["O", 0.6022, 0.1983, 0.4154], ["Be", 0.8014, 0.52, 0.8927], ["La", 0.963, 0.1226, 0.0191], ["O", 0.8952, 0.5028, 0.9856], ["Be", 0.3999, 0.3678, 0.7441], ["O", 0.7878, 0.7404, 0.5846], ["Be", 0.1809, 0.7476, 0.6441], ["O", 0.2692, 0.3583, 0.7022], ["O", 0.2554, 0.2222, 0.1682], ["Be", 0.3354, 0.5141, 0.297], ["La", 0.4631, 0.8874, 0.309], ["O", 0.4702, 0.2735, 0.8008], ["La", 0.6124, 0.047, 0.0375], ["O", 0.5196, 0.2467, 0.0787], ["O", 0.0451, 0.775, 0.6939], ["O", 0.6373, 0.816, 0.4181], ["O", 0.7833, 0.6534, 0.3581], ["O", 0.8219, 0.7912, 0.09], ["O", 0.9483, 0.0429, 0.2006], ["La", 0.7858, 0.8756, 0.2647], ["O", 0.892, 0.2187, 0.6856], ["O", 0.0172, 0.8392, 0.9313], ["O", 0.1829, 0.6016, 0.0164], ["La", 0.8487, 0.8536, 0.821], ["La", 0.1711, 0.4002, 0.1223], ["Be", 0.7114, 0.705, 0.474], ["O", 0.5586, 0.7553, 0.1782], ["O", 0.7738, 0.04, 0.4077], ["La", 0.7025, 0.2444, 0.7895], ["O", 0.344, 0.0566, 0.7702], ["O", 0.0549, 0.4792, 0.8091], ["La", 0.6539, 0.9454, 0.5754]]}, "run_times": ["r²SCAN and HSE06 on the channel's crystal in our DFT code (8 atoms): 8 s on 16 vCPUs (Intel Xeon).", "melt, quench and vibrations of the glass with PET-MAD, 6 runs (101 atoms): 2,463 to 2,629 s each on 4 vCPUs (AMD EPYC).", "r²SCAN relaxation of the glass in our DFT code, 6 runs (101 atoms): 337 to 591 s each on 16 vCPUs (AMD EPYC, Intel Xeon).", "levels of the glass in our DFT code, once with HSE06 and twice with dielectric-dependent PBE0, 6 runs (101 atoms): 236 to 787 s each on 16 vCPUs (AMD EPYC, Intel Xeon).", "melt and quench of the insulator on the channel with PET-MAD, 10 runs (274 atoms): 826 to 1,946 s each on 16 vCPUs (AMD EPYC, Intel Xeon).", "r²SCAN relaxation of the stack in our DFT code, 10 runs (370 atoms): 207 to 620 s each on 16 vCPUs (AMD EPYC, Intel Xeon)."]}